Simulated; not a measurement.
{"formula": "C8H15AlN4O8P2", "space_group": "P-1", "property": "orbital make-up of the electronic states", "method": {"name": "r²SCAN+rVV10, with Löwdin's projections of the states", "program": "our DFT code", "known_error": "In our tests on 61 crystals, our DFT code and VASP agreed within 0.05 eV on a centre and 1 point on a share nine times in ten, but another choice of orbitals often changes a share by 10 to 60% of itself, and typically moves a centre by 0.1 eV, or by 0.3 for an early metal's d and 0.7 for a metal's p."}, "notes": ["Our DFT code projects the states on free atoms' orbitals, made orthogonal by Löwdin's method, and our own script averages over energy, so counts and shares are approximate.", "A shell's centre is the mean energy of the middle 80% of its filled states, over all its element's atoms, and its marks are the means around their 10% and 90% points. Its count includes its share of the bonds, so a formally empty shell has one too.", "Energies are from the valence-band top, and states are counted down to −12 eV. A shell may have gaps between its marks, so its centre is a mean and needn't be a level. Weight in a distant band can pull a mark far out, and the centre too.", "The shares of the highest filled and the lowest empty state are means over any states that are degenerate with them. Those within 0.3 eV can differ, since a flatter band nearby can outweigh that state.", "The rest of the states lies in shells that aren't named, such as most elements' outer s, or in no orbital, as between the atoms.", "The remaining notes are on the crystal's structure and ground state.", "The gap in r²SCAN+rVV10 is typically 20 to 30% too narrow, by our tests."], "caution": "Some of these results are doubtful; see the notes after them.", "values": {"filled_shells": {"Al 3p": {"electrons_per_atom": 0.7, "centre_eV": -5.42, "lower_mark_eV": -8.6, "upper_mark_eV": -2.4}, "C 2p": {"electrons_per_atom": 2.8, "centre_eV": -4.89, "lower_mark_eV": -8.8, "upper_mark_eV": -0.6}, "P 3p": {"electrons_per_atom": 1.1, "centre_eV": -5.65, "lower_mark_eV": -7.9, "upper_mark_eV": -2.8}, "O 2p": {"electrons_per_atom": 5.1, "centre_eV": -3.32, "lower_mark_eV": -7.5, "upper_mark_eV": -1.0}, "N 2p": {"electrons_per_atom": 3.7, "centre_eV": -6.11, "lower_mark_eV": -10.8, "upper_mark_eV": -2.1}, "H 1s": {"electrons_per_atom": 0.6, "centre_eV": -6.12, "lower_mark_eV": -10.3, "upper_mark_eV": -4.0}}, "shares_within_0.3_eV_of_the_valence_band_top_percent": {"C 2p": 85, "N 2p": 9, "H 1s": 3, "O 2p": 2, "the rest": 1}, "shares_within_0.3_eV_of_the_conduction_band_bottom_percent": {"C 2p": 51, "N 2p": 34, "H 1s": 7, "the rest": 7}, "shares_of_the_highest_filled_state_percent": {"C 2p": 86, "N 2p": 9, "H 1s": 3, "O 2p": 2, "the rest": 1}, "shares_of_the_lowest_empty_state_percent": {"C 2p": 46, "N 2p": 37, "H 1s": 8, "the rest": 8}}, "structure": {"cell": {"a": 8.422, "b": 9.465, "c": 9.988, "alpha": 109.28, "beta": 90.65, "gamma": 105.17}, "sites": [["Al", "2i", 0.2407, 0.4901, 0.4548], ["C", "2i", 0.0548, 0.9111, 0.7754], ["C", "2i", 0.1488, 0.8938, 0.8774], ["C", "2i", 0.1722, 0.1454, 0.933], ["C", "2i", 0.2174, 0.3152, 0.0085], ["C", "2i", 0.3193, 0.1327, 0.5659], ["C", "2i", 0.3289, 0.9936, 0.5712], ["C", "2i", 0.3871, 0.7399, 0.117], ["C", "2i", 0.5082, 0.8199, 0.2452], ["P", "2i", 0.0067, 0.3913, 0.6735], ["P", "2i", 0.4983, 0.3249, 0.2961], ["O", "2i", 0.0442, 0.7656, 0.3117], ["O", "2i", 0.0955, 0.3881, 0.5378], ["O", "2i", 0.1252, 0.5194, 0.8047], ["O", "2i", 0.1444, 0.5468, 0.3345], ["O", "2i", 0.3371, 0.3534, 0.3587], ["O", "2i", 0.3781, 0.6554, 0.5769], ["O", "2i", 0.4279, 0.5516, 0.7707], ["O", "2i", 0.4616, 0.1587, 0.1938], ["N", "2i", 0.0714, 0.068, 0.8123], ["N", "2i", 0.2204, 0.0409, 0.9743], ["N", "2i", 0.4216, 0.2469, 0.6808], ["N", "2i", 0.4358, 0.0261, 0.6892], ["H", "2i", 0.0179, 0.173, 0.3207], ["H", "2i", 0.0215, 0.1256, 0.7563], ["H", "2i", 0.1532, 0.3434, 0.1042], ["H", "2i", 0.1705, 0.7901, 0.8869], ["H", "2i", 0.1825, 0.3727, 0.9395], ["H", "2i", 0.249, 0.5328, 0.7933], ["H", "2i", 0.2501, 0.161, 0.4921], ["H", "2i", 0.2626, 0.7424, 0.1459], ["H", "2i", 0.2688, 0.8767, 0.5013], ["H", "2i", 0.3069, 0.0744, 0.063], ["H", "2i", 0.3498, 0.3607, 0.0436], ["H", "2i", 0.4178, 0.7963, 0.0375], ["H", "2i", 0.3875, 0.6188, 0.0695], ["H", "2i", 0.4354, 0.3662, 0.7107], ["H", "2i", 0.4709, 0.9466, 0.7266]], "relaxed_in": "r²SCAN+rVV10", "starting_structure": "a measured one from the Crystallography Open Database"}, "ground_state": {"method": "r²SCAN+rVV10", "program": "our DFT code", "energy_above_hull_meV_per_atom": 117, "magnetic_order": "none"}, "notes_on_the_results": {"notes": ["What a shell has below the lowest energy that is counted, as in the 2s bands of N, O and F, is left out, so its count can be short. That limit may run through a band here, so the marks and centres of N 2p and H 1s may depend on it."]}, "run_times": {"this_property": ["Our DFT code, r²SCAN+rVV10 single point with density of states (76 atoms, 3×3×3 k-mesh, 294-point k-mesh for the density of states): 3.5 min on 16 vCPUs (AMD EPYC)."]}}